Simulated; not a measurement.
{"formula": "Hf2N2S", "space_group": "P-3m1", "property": "point defect", "of": {"defect": "S vacancy"}, "method": {"name": "DD-RSH-CAM supercell at one k-point, with the atoms held where r²SCAN left them after a search in PBEsol, and corrected for its size", "program": "VASP 6.6.1, with our DFT code for the band gap and the permittivities, and pydefect 0.10.1 for the correction", "known_error": "Seven anion vacancies' levels were 0.2 eV from measured ones on average."}, "notes": ["Charges from +2 to 0 were calculated, in a supercell of 60 atoms whose images lie 9.6 Å apart. There, at one mean-value k-point, away from Γ, VASP relaxed five defect structures with PBEsol, and then, with r²SCAN, the best at each charge that the defect held. A relaxation stops, often at its first step in the second functional, once it is predicted to gain under 4 meV more in the first or 8 meV in the second, and that gain is counted. One that runs out of steps may have up to 50 meV left. The size correction (after Kumagai and Oba) uses a static permittivity of 21 to 25 by axis.", "VASP then ran DD-RSH-CAM on three of the defect's structures and on the perfect cell, with the atoms held. Those are the states that were stable in r²SCAN or might become so, and the hybrid hasn't tested any other charge. The valence-band top is the perfect cell's highest level, moved by r²SCAN's step from its k-point to the true top, and the gap of 1.9 eV is DD-RSH-CAM's by our DFT code. These values leave out spin–orbit coupling, which hardly changes the ground state's gap. DD-RSH-CAM's share of exact exchange falls from 100% at short range to 13% at long range, which is the inverse of the crystal's electronic permittivity, and is half way between at 0.3 Å. Where a band edge is made of d levels whose shell isn't full, DD-RSH-CAM's gap can be far too wide: by 1 to 3 eV in the monoxides from MnO to NiO (Liu et al., 2020, J. Phys.: Condens. Matter 32, 015502). In our tests it is 0.7 eV too wide in TiO₂, whose shell is empty, and in LiCoO₂, whose cobalt has no moment, it is 6.5 eV where HSE06 gives 4.2.", "The remaining notes are on the crystal's structure and ground state.", "A real form can lie above another if it is made at high pressure or temperature. DFT can also misrank two forms, as r²SCAN puts rutile above anatase, and hcp Co above bcc.", "The gap in r²SCAN is typically 20 to 30% too narrow, by our tests."], "caution": "Some of these results are doubtful; see the notes after them.", "structure": {"cell": {"a": 3.579, "c": 6.418}, "sites": [["Hf", "2d", "1/3", "2/3", 0.2966], ["N", "2d", "1/3", "2/3", 0.6342], ["S", "1a", 0, 0, 0]], "relaxed_in": "r²SCAN", "starting_structure": "a calculated one from the Materials Project"}, "values": {"host_band_gap_eV": 1.89, "stable_charges": [2, 1, 0], "further_charges_may_be_stable": true, "transition_levels": [{"charges": "+2/+1", "above_valence_band_eV": 1.35, "below_conduction_band_eV": 0.54}, {"charges": "+1/0", "above_valence_band_eV": 1.67, "below_conduction_band_eV": 0.22}]}, "ground_state": {"method": "r²SCAN", "program": "our DFT code", "energy_above_hull_meV_per_atom": 15, "magnetic_order": "none"}, "notes_on_the_results": {"notes": ["As the Fermi level rises through the gap, the defect's charge goes from +2 to +1, then 0. (+2/+1) lies 1.35 eV above the valence-band top and 0.54 eV below the conduction-band bottom. (+1/0) lies 1.67 eV above the valence-band top and 0.22 eV below the conduction-band bottom. No negative state was found to be stable in the gap.", "Counting from the valence-band top, the study from r²SCAN's energies, in HSE06's gap of 1.8 eV, has (+2/+1) at 1.20 eV; (+1/0) at 1.54 eV. That puts (+2/+1) 0.56 eV and (+1/0) 0.23 eV below HSE06's conduction-band bottom.", "At a charge of +2, its 6 nearest Hf (at first 2.81 Å away) move about 0.15 Å outwards, and its 6 nearest N (at first 3.13 Å away) move about 0.1 Å inwards. At a charge of +1, with one unpaired electron and 65% of the atoms' spin on six Hf, its 6 nearest Hf (at first 2.81 Å away) move about 0.05 Å outwards, and its 6 nearest N (at first 3.13 Å away) move about 0.05 Å inwards. At a charge of 0, its 6 nearest Hf (at first 2.81 Å away) move by under 0.05 Å on average, and its 6 nearest N (at first 3.13 Å away) move about 0.05 Å inwards.", "No run was made at a negative charge, since the search stops where PBEsol shows no level of the defect's own for more electrons, so such a state isn't ruled out.", "The remaining notes are on the crystal's structure and ground state.", "The crystal lies 15 meV per atom above another structure of this formula, one built by analogy with a form of Zr₂N₂S, in space group P6_3/mmc."]}, "run_times": {"this_property": ["Our DFT code, r²SCAN DFPT permittivity and Born charges with their ground state (5 atoms, 243 k-points, further k-points of its own for the field's response): 20 s on 4 vCPUs (AMD EPYC).", "Our DFT code, RPA@r²SCAN dielectric matrix at one q-point with its ground state (5 atoms, 9 k-points, 639 empty bands, 150 eV screening cutoff): 7 s on 4 vCPUs (AMD EPYC).", "Our DFT code, DD-RSH-CAM single point (5 atoms, 243 k-points): 21 s on 16 vCPUs (AMD EPYC).", "Our DFT code, r²SCAN single point (5 atoms, 196 k-points): 5 s on 4 vCPUs (AMD EPYC).", "Our DFT code, HSE06 single point (5 atoms, 243 k-points): 13 s on 16 vCPUs (AMD EPYC).", "Our DFT code, r²SCAN single point with band energies (5 atoms, 320 k-points, bands at 4 k-points): 5 s on 4 vCPUs (AMD EPYC).", "Our DFT code, r²SCAN DFPT Γ-point phonons, permittivity and Born charges with their ground state (5 atoms, 243 k-points, further k-points of its own for the field's response): 32 s on 4 vCPUs (AMD EPYC).", "pydefect, finite-size charge corrections, 7 runs: 2 to 3 s each on 4 vCPUs (AMD EPYC), summing to 15 s.", "Its runs, timed or not, include those on the perfect crystal, and the semilocal search for the defect's structures."]}}